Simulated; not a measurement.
{"formula": "MgAu7", "space_group": "Fm-3m", "property": "Mössbauer parameters", "of": {"nucleus": "197Au"}, "method": {"name": "r²SCAN", "program": "dft", "known_error": "Those of linear gold(I) were 11 to 38% too small, and those of square-planar gold(III) up to 1.9 mm/s off, most of all where the measured one is near zero."}, "notes": ["Spin–orbit coupling is left out, which can move the gradients at and beside Au. In our tests it moved some heavy elements' by next to nothing, and Bi's in Bi₂Se₃ by over half."], "caution": "The crystal's structure or ground state is in some doubt; see the notes after the results.", "structure": {"cell": {"a": 8.235}, "sites": [["Mg", "4a", 0, 0, 0], ["Au", "4b", 0.5, 0.5, 0.5], ["Au", "24d", 0, 0.25, 0.25]], "relaxed_in": "r²SCAN", "starting_structure": "a calculated one from the Alexandria database"}, "values": {"sites": {"Au1": {"isomer_shift_mm_per_s": null, "quadrupole_splitting_mm_per_s": 0}, "Au2": {"isomer_shift_mm_per_s": null, "quadrupole_splitting_mm_per_s": 1.1, "Vzz_1e21_V_per_m2": 10.4, "asymmetry": 0.05, "Vzz_axis": "along ⟨110⟩ (towards a neighbouring Mg)"}}}, "ground_state": {"method": "r²SCAN", "program": "dft", "energy_above_hull_meV_per_atom": 31, "magnetic_order": "none"}, "notes_on_the_results": {"notes": ["The parameters are for atoms at rest. Velocities are for the γ ray of 77.3 keV. The splitting has the sign of eQVzz, for the ground level's tabulated quadrupole moment Q of +547 mb (Stone, IAEA, INDC(NDS)-0833, 2021). A site's number counts its element's sites in the structure's order.", "At Au1 the isomer shift comes out as −1.45 mm/s.", "At Au2 the isomer shift comes out as +0.10 mm/s.", "By Löwdin's projections in the DFT code, Au1's d orbitals hold 9.79 electrons; Au2's d orbitals hold 9.78 electrons, and dxy + dx²−y² − (dxz + dyz)/2 − dz² is 0.00, with z along the axis of Vzz. These counts move charge from anions to cations, so they compare only between sites with like neighbours, and to about 0.03 electron. A positive imbalance makes Vzz more positive, but uneven p orbitals, which aren't counted, often outweigh it.", "The isomer shift is against a source in Pt, from the density at the nucleus by a straight line that is fitted to the measured shifts of 12 sites. It misses those by nearly a fifth of their range, so the shift isn't given as a value.", "The remaining notes are on the crystal's structure and ground state.", "Another structure of this formula, one built by analogy with a form of MnAu₇, in space group I4/mmm, lies 28 meV per atom below the crystal."]}, "run_times": {"this_property": ["r²SCAN single point with electric field gradients (8 atoms, 14×14×14 k-mesh): 61 s on 4 vCPUs (Intel Xeon).", "r²SCAN single point with electric field gradients on a coarser k-mesh as a check (8 atoms, 11×11×11 k-mesh): 9 s on 4 vCPUs (Intel Xeon).", "r²SCAN single point (8 atoms, 9×9×9 k-mesh): 12 s on 4 vCPUs (AMD EPYC).", "Together these used 5.5 vCPU-minutes."]}}